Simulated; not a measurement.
{"formula": "As2Se3", "space_group": "P2_1/m", "property": "infrared spectrum", "method": {"name": "r²SCAN+rVV10, from the harmonic vibrations at Γ and the Born charges, with the response to a field in r²SCAN", "program": "dft", "known_error": "In our tests of r²SCAN on 200 measured infrared and Raman lines of 41 crystals, half of the frequencies were within 1.6% and nine in ten within 7%, soft ones worst, but no intensity was compared with a measurement."}, "notes": ["By symmetry, the optical modes are 31Ag + 26Bg, seen in Raman spectra alone; and 28Au + 32Bu, seen in infrared spectra alone.", "Only a few kinds of bond are examined in naming a mode's motion, so it may also stretch others.", "The lines are at their harmonic, transverse frequencies, and a negative one is imaginary. Stability away from Γ wasn't calculated. Intensities are areas, averaged over directions and for a mole of the formula as it's written. A relative one has the largest as 100, and is null where symmetry forbids the line. Brackets give the direction of the field that is absorbed. Only the main shares of the kinetic energy are given."], "caution": "Some of these results are doubtful; see the notes after them.", "structure": {"cell": {"a": 6.52, "b": 15.192, "c": 9.899, "beta": 102.83}, "sites": [["As", "2e", 0.3797, 0.25, 0.2232], ["As", "2e", 0.5867, 0.25, 0.8049], ["As", "4f", 0.0931, 0.1317, 0.8226], ["As", "4f", 0.1026, 0.6186, 0.7974], ["As", "4f", 0.4092, 0.5146, 0.1784], ["Se", "2a", 0, 0, 0], ["Se", "2e", 0.192, 0.25, 0.6608], ["Se", "2e", 0.7517, 0.25, 0.3488], ["Se", "2e", 0.981, 0.25, 0.9773], ["Se", "4f", 0.2139, 0.5025, 0.6602], ["Se", "4f", 0.2576, 0.1275, 0.3503], ["Se", "4f", 0.3054, 0.6229, 0.3409], ["Se", "4f", 0.484, 0.1262, 0.9794]], "relaxed_in": "r²SCAN+rVV10", "starting_structure": "a guess, made by putting other elements into another crystal's structure, and relaxing or resizing it with learned potentials"}, "values": {"infrared_active_lines": 60, "strongest_line_cm-1": null, "as_calculated_for_the_unstable_structure": {"strongest_line_cm-1": null, "its_intensity_km_per_mol": null, "total_intensity_km_per_mol": 3838, "highest_polar_longitudinal_frequency_cm-1": 256, "lines": [{"frequency_cm-1": -99, "symmetry": "Au (∥ b)", "relative_intensity": 21, "raman_active": false, "kinetic_energy": "As 69%, Se 31%", "motion": "stretches As–Se"}, {"frequency_cm-1": -38, "symmetry": "Au (∥ b)", "relative_intensity": 100, "raman_active": false, "kinetic_energy": "As 59%, Se 41%", "motion": "stretches As–Se"}, {"frequency_cm-1": -21, "symmetry": "Bu (⊥ b)", "relative_intensity": 18, "raman_active": false, "kinetic_energy": "As 67%, Se 33%", "motion": "stretches As–Se"}, {"frequency_cm-1": 27, "symmetry": "Bu (⊥ b)", "relative_intensity": 8, "raman_active": false, "kinetic_energy": "As 58%, Se 42%", "motion": "stretches As–Se"}, {"frequency_cm-1": 27, "symmetry": "Au (∥ b)", "relative_intensity": 2, "raman_active": false, "kinetic_energy": "As 66%, Se 34%", "motion": "stretches As–Se"}, {"frequency_cm-1": 35, "symmetry": "Ag", "relative_intensity": null, "raman_active": true, "kinetic_energy": "Se 59%, As 41%"}, {"frequency_cm-1": 40, "symmetry": "Au (∥ b)", "relative_intensity": 8, "raman_active": false, "kinetic_energy": "As 51%, Se 49%"}, {"frequency_cm-1": 43, "symmetry": "Bg", "relative_intensity": null, "raman_active": true, "kinetic_energy": "As 69%, Se 31%"}, {"frequency_cm-1": 47, "symmetry": "Bu (⊥ b)", "relative_intensity": 34, "raman_active": false, "kinetic_energy": "As 57%, Se 43%"}, {"frequency_cm-1": 48, "symmetry": "Ag", "relative_intensity": null, "raman_active": true, "kinetic_energy": "As 57%, Se 43%"}, {"frequency_cm-1": 51, "symmetry": "Ag", "relative_intensity": null, "raman_active": true, "kinetic_energy": "Se 51%, As 49%"}, {"frequency_cm-1": 52, "symmetry": "Bg", "relative_intensity": null, "raman_active": true, "kinetic_energy": "Se 64%, As 36%"}, {"frequency_cm-1": 54, "symmetry": "Bg", "relative_intensity": null, "raman_active": true, "kinetic_energy": "Se 54%, As 46%"}, {"frequency_cm-1": 55, "symmetry": "Bu (⊥ b)", "relative_intensity": 60, "raman_active": false, "kinetic_energy": "As 64%, Se 36%", "motion": "stretches As–Se"}, {"frequency_cm-1": 56, "symmetry": "Ag", "relative_intensity": null, "raman_active": true, "kinetic_energy": "As 76%, Se 24%", "motion": "stretches As–Se"}, {"frequency_cm-1": 57, "symmetry": "Au (∥ b)", "relative_intensity": 12, "raman_active": false, "kinetic_energy": "As 57%, Se 43%"}, {"frequency_cm-1": 63, "symmetry": "Ag", "relative_intensity": null, "raman_active": true, "kinetic_energy": "Se 56%, As 44%"}, {"frequency_cm-1": 63, "symmetry": "Au (∥ b)", "relative_intensity": 0, "raman_active": false, "kinetic_energy": "Se 62%, As 38%"}, {"frequency_cm-1": 67, "symmetry": "Au (∥ b)", "relative_intensity": 4, "raman_active": false, "kinetic_energy": "Se 70%, As 30%"}, {"frequency_cm-1": 69, "symmetry": "Bu (⊥ b)", "relative_intensity": 2, "raman_active": false, "kinetic_energy": "Se 62%, As 38%"}, {"frequency_cm-1": 69, "symmetry": "Ag", "relative_intensity": null, "raman_active": true, "kinetic_energy": "As 62%, Se 38%"}, {"frequency_cm-1": 69, "symmetry": "Bg", "relative_intensity": null, "raman_active": true, "kinetic_energy": "Se 58%, As 42%"}, {"frequency_cm-1": 71, "symmetry": "Au (∥ b)", "relative_intensity": 28, "raman_active": false, "kinetic_energy": "Se 68%, As 32%"}, {"frequency_cm-1": 72, "symmetry": "Bg", "relative_intensity": null, "raman_active": true, "kinetic_energy": "Se 57%, As 43%"}, {"frequency_cm-1": 72, "symmetry": "Bu (⊥ b)", "relative_intensity": 27, "raman_active": false, "kinetic_energy": "As 54%, Se 46%"}, {"frequency_cm-1": 76, "symmetry": "Ag", "relative_intensity": null, "raman_active": true, "kinetic_energy": "Se 54%, As 46%"}, {"frequency_cm-1": 77, "symmetry": "Bg", "relative_intensity": null, "raman_active": true, "kinetic_energy": "As 75%, Se 25%"}, {"frequency_cm-1": 79, "symmetry": "Bg", "relative_intensity": null, "raman_active": true, "kinetic_energy": "Se 72%, As 28%"}, {"frequency_cm-1": 80, "symmetry": "Ag", "relative_intensity": null, "raman_active": true, "kinetic_energy": "Se 66%, As 34%"}, {"frequency_cm-1": 81, "symmetry": "Au (∥ b)", "relative_intensity": 2, "raman_active": false, "kinetic_energy": "As 61%, Se 39%"}, {"frequency_cm-1": 82, "symmetry": "Bu (⊥ b)", "relative_intensity": 2, "raman_active": false, "kinetic_energy": "Se 70%, As 30%"}, {"frequency_cm-1": 83, "symmetry": "Bg", "relative_intensity": null, "raman_active": true, "kinetic_energy": "As 65%, Se 35%"}, {"frequency_cm-1": 85, "symmetry": "Ag", "relative_intensity": null, "raman_active": true, "kinetic_energy": "Se 58%, As 42%"}, {"frequency_cm-1": 89, "symmetry": "Bu (⊥ b)", "relative_intensity": 2, "raman_active": false, "kinetic_energy": "Se 56%, As 44%"}, {"frequency_cm-1": 89, "symmetry": "Au (∥ b)", "relative_intensity": 4, "raman_active": false, "kinetic_energy": "Se 77%, As 23%"}, {"frequency_cm-1": 89, "symmetry": "Bg", "relative_intensity": null, "raman_active": true, "kinetic_energy": "Se 69%, As 31%"}, {"frequency_cm-1": 93, "symmetry": "Bu (⊥ b)", "relative_intensity": 25, "raman_active": false, "kinetic_energy": "Se 83%, As 17%"}, {"frequency_cm-1": 94, "symmetry": "Ag", "relative_intensity": null, "raman_active": true, "kinetic_energy": "Se 82%, As 18%"}, {"frequency_cm-1": 95, "symmetry": "Bg", "relative_intensity": null, "raman_active": true, "kinetic_energy": "As 56%, Se 44%"}, {"frequency_cm-1": 96, "symmetry": "Bu (⊥ b)", "relative_intensity": 85, "raman_active": false, "kinetic_energy": "Se 61%, As 39%", "motion": "stretches As–Se"}, {"frequency_cm-1": 97, "symmetry": "Bu (⊥ b)", "relative_intensity": 14, "raman_active": false, "kinetic_energy": "Se 55%, As 45%"}, {"frequency_cm-1": 99, "symmetry": "Au (∥ b)", "relative_intensity": 12, "raman_active": false, "kinetic_energy": "Se 71%, As 29%"}, {"frequency_cm-1": 100, "symmetry": "Bu (⊥ b)", "relative_intensity": 26, "raman_active": false, "kinetic_energy": "Se 66%, As 34%"}, {"frequency_cm-1": 100, "symmetry": "Ag", "relative_intensity": null, "raman_active": true, "kinetic_energy": "Se 65%, As 35%"}, {"frequency_cm-1": 103, "symmetry": "Bg", "relative_intensity": null, "raman_active": true, "kinetic_energy": "Se 62%, As 38%", "motion": "stretches As–Se"}, {"frequency_cm-1": 106, "symmetry": "Au (∥ b)", "relative_intensity": 15, "raman_active": false, "kinetic_energy": "Se 71%, As 29%"}, {"frequency_cm-1": 109, "symmetry": "Ag", "relative_intensity": null, "raman_active": true, "kinetic_energy": "Se 73%, As 27%"}, {"frequency_cm-1": 109, "symmetry": "Bg", "relative_intensity": null, "raman_active": true, "kinetic_energy": "Se 71%, As 29%"}, {"frequency_cm-1": 110, "symmetry": "Au (∥ b)", "relative_intensity": 3, "raman_active": false, "kinetic_energy": "Se 68%, As 32%"}, {"frequency_cm-1": 111, "symmetry": "Bu (⊥ b)", "relative_intensity": 0, "raman_active": false, "kinetic_energy": "Se 73%, As 27%"}, {"frequency_cm-1": 113, "symmetry": "Au (∥ b)", "relative_intensity": 11, "raman_active": false, "kinetic_energy": "Se 79%, As 21%", "motion": "stretches As–Se"}, {"frequency_cm-1": 113, "symmetry": "Ag", "relative_intensity": null, "raman_active": true, "kinetic_energy": "As 55%, Se 45%"}, {"frequency_cm-1": 114, "symmetry": "Bu (⊥ b)", "relative_intensity": 1, "raman_active": false, "kinetic_energy": "Se 79%, As 21%"}, {"frequency_cm-1": 119, "symmetry": "Bg", "relative_intensity": null, "raman_active": true, "kinetic_energy": "Se 79%, As 21%"}, {"frequency_cm-1": 119, "symmetry": "Ag", "relative_intensity": null, "raman_active": true, "kinetic_energy": "Se 73%, As 27%"}, {"frequency_cm-1": 120, "symmetry": "Au (∥ b)", "relative_intensity": 2, "raman_active": false, "kinetic_energy": "Se 70%, As 30%"}, {"frequency_cm-1": 120, "symmetry": "Bu (⊥ b)", "relative_intensity": 0, "raman_active": false, "kinetic_energy": "Se 81%, As 19%"}, {"frequency_cm-1": 122, "symmetry": "Ag", "relative_intensity": null, "raman_active": true, "kinetic_energy": "Se 72%, As 28%"}, {"frequency_cm-1": 122, "symmetry": "Au (∥ b)", "relative_intensity": 15, "raman_active": false, "kinetic_energy": "Se 57%, As 43%", "motion": "stretches As–Se"}, {"frequency_cm-1": 125, "symmetry": "Bg", "relative_intensity": null, "raman_active": true, "kinetic_energy": "Se 88%"}, {"frequency_cm-1": 125, "symmetry": "Ag", "relative_intensity": null, "raman_active": true, "kinetic_energy": "Se 67%, As 33%"}, {"frequency_cm-1": 127, "symmetry": "Bg", "relative_intensity": null, "raman_active": true, "kinetic_energy": "Se 71%, As 29%"}, {"frequency_cm-1": 128, "symmetry": "Bu (⊥ b)", "relative_intensity": 18, "raman_active": false, "kinetic_energy": "Se 68%, As 32%"}, {"frequency_cm-1": 129, "symmetry": "Bu (⊥ b)", "relative_intensity": 20, "raman_active": false, "kinetic_energy": "Se 89%"}, {"frequency_cm-1": 132, "symmetry": "Au (∥ b)", "relative_intensity": 0, "raman_active": false, "kinetic_energy": "Se 80%, As 20%"}, {"frequency_cm-1": 133, "symmetry": "Ag", "relative_intensity": null, "raman_active": true, "kinetic_energy": "Se 63%, As 37%"}, {"frequency_cm-1": 136, "symmetry": "Au (∥ b)", "relative_intensity": 14, "raman_active": false, "kinetic_energy": "Se 73%, As 27%"}, {"frequency_cm-1": 139, "symmetry": "Ag", "relative_intensity": null, "raman_active": true, "kinetic_energy": "Se 73%, As 27%", "motion": "stretches As–Se"}, {"frequency_cm-1": 139, "symmetry": "Bu (⊥ b)", "relative_intensity": 0, "raman_active": false, "kinetic_energy": "Se 79%, As 21%"}, {"frequency_cm-1": 141, "symmetry": "Ag", "relative_intensity": null, "raman_active": true, "kinetic_energy": "Se 86%"}, {"frequency_cm-1": 141, "symmetry": "Bu (⊥ b)", "relative_intensity": 8, "raman_active": false, "kinetic_energy": "Se 94%"}, {"frequency_cm-1": 143, "symmetry": "Bg", "relative_intensity": null, "raman_active": true, "kinetic_energy": "Se 86%"}, {"frequency_cm-1": 144, "symmetry": "Bu (⊥ b)", "relative_intensity": 0, "raman_active": false, "kinetic_energy": "Se 90%"}, {"frequency_cm-1": 145, "symmetry": "Au (∥ b)", "relative_intensity": 1, "raman_active": false, "kinetic_energy": "Se 90%"}, {"frequency_cm-1": 147, "symmetry": "Bg", "relative_intensity": null, "raman_active": true, "kinetic_energy": "Se 84%, As 16%"}, {"frequency_cm-1": 147, "symmetry": "Ag", "relative_intensity": null, "raman_active": true, "kinetic_energy": "Se 86%"}, {"frequency_cm-1": 148, "symmetry": "Au (∥ b)", "relative_intensity": 18, "raman_active": false, "kinetic_energy": "Se 75%, As 25%", "motion": "stretches As–Se"}, {"frequency_cm-1": 149, "symmetry": "Bu (⊥ b)", "relative_intensity": 2, "raman_active": false, "kinetic_energy": "Se 87%"}, {"frequency_cm-1": 150, "symmetry": "Bu (⊥ b)", "relative_intensity": 3, "raman_active": false, "kinetic_energy": "Se 77%, As 23%"}, {"frequency_cm-1": 151, "symmetry": "Bg", "relative_intensity": null, "raman_active": true, "kinetic_energy": "Se 84%, As 16%"}, {"frequency_cm-1": 153, "symmetry": "Ag", "relative_intensity": null, "raman_active": true, "kinetic_energy": "Se 77%, As 23%"}, {"frequency_cm-1": 154, "symmetry": "Au (∥ b)", "relative_intensity": 8, "raman_active": false, "kinetic_energy": "Se 92%"}, {"frequency_cm-1": 159, "symmetry": "Bu (⊥ b)", "relative_intensity": 0, "raman_active": false, "kinetic_energy": "Se 81%, As 19%", "motion": "stretches As–Se"}, {"frequency_cm-1": 159, "symmetry": "Ag", "relative_intensity": null, "raman_active": true, "kinetic_energy": "As 53%, Se 47%", "motion": "stretches As–Se"}, {"frequency_cm-1": 160, "symmetry": "Au (∥ b)", "relative_intensity": 0, "raman_active": false, "kinetic_energy": "Se 93%"}, {"frequency_cm-1": 166, "symmetry": "Bg", "relative_intensity": null, "raman_active": true, "kinetic_energy": "Se 69%, As 31%", "motion": "stretches As–Se"}, {"frequency_cm-1": 168, "symmetry": "Ag", "relative_intensity": null, "raman_active": true, "kinetic_energy": "Se 83%, As 17%"}, {"frequency_cm-1": 168, "symmetry": "Au (∥ b)", "relative_intensity": 37, "raman_active": false, "kinetic_energy": "Se 66%, As 34%", "motion": "stretches As–Se"}, {"frequency_cm-1": 168, "symmetry": "Bg", "relative_intensity": null, "raman_active": true, "kinetic_energy": "As 54%, Se 46%", "motion": "stretches As–Se"}, {"frequency_cm-1": 170, "symmetry": "Au (∥ b)", "relative_intensity": 6, "raman_active": false, "kinetic_energy": "Se 73%, As 27%"}, {"frequency_cm-1": 171, "symmetry": "Bu (⊥ b)", "relative_intensity": 4, "raman_active": false, "kinetic_energy": "Se 93%"}, {"frequency_cm-1": 173, "symmetry": "Ag", "relative_intensity": null, "raman_active": true, "kinetic_energy": "Se 60%, As 40%", "motion": "stretches As–Se"}, {"frequency_cm-1": 174, "symmetry": "Bg", "relative_intensity": null, "raman_active": true, "kinetic_energy": "Se 52%, As 48%", "motion": "stretches As–Se"}, {"frequency_cm-1": 186, "symmetry": "Bu (⊥ b)", "relative_intensity": 7, "raman_active": false, "kinetic_energy": "Se 52%, As 48%", "motion": "stretches As–Se"}, {"frequency_cm-1": 191, "symmetry": "Bg", "relative_intensity": null, "raman_active": true, "kinetic_energy": "As 51%, Se 49%", "motion": "stretches As–Se"}, {"frequency_cm-1": 191, "symmetry": "Ag", "relative_intensity": null, "raman_active": true, "kinetic_energy": "Se 56%, As 44%", "motion": "stretches As–Se"}, {"frequency_cm-1": 191, "symmetry": "Bu (⊥ b)", "relative_intensity": 2, "raman_active": false, "kinetic_energy": "Se 51%, As 49%", "motion": "stretches As–Se"}, {"frequency_cm-1": 192, "symmetry": "Ag", "relative_intensity": null, "raman_active": true, "kinetic_energy": "Se 53%, As 47%", "motion": "stretches As–Se"}, {"frequency_cm-1": 196, "symmetry": "Au (∥ b)", "relative_intensity": 3, "raman_active": false, "kinetic_energy": "As 55%, Se 45%", "motion": "stretches As–Se"}, {"frequency_cm-1": 208, "symmetry": "Bu (⊥ b)", "relative_intensity": 2, "raman_active": false, "kinetic_energy": "As 72%, Se 28%", "motion": "stretches As–Se"}, {"frequency_cm-1": 209, "symmetry": "Ag", "relative_intensity": null, "raman_active": true, "kinetic_energy": "As 63%, Se 37%", "motion": "stretches As–Se"}, {"frequency_cm-1": 212, "symmetry": "Bg", "relative_intensity": null, "raman_active": true, "kinetic_energy": "As 68%, Se 32%", "motion": "stretches As–Se"}, {"frequency_cm-1": 214, "symmetry": "Bu (⊥ b)", "relative_intensity": 0, "raman_active": false, "kinetic_energy": "As 65%, Se 35%", "motion": "stretches As–Se"}, {"frequency_cm-1": 217, "symmetry": "Ag", "relative_intensity": null, "raman_active": true, "kinetic_energy": "As 64%, Se 36%", "motion": "stretches As–Se"}, {"frequency_cm-1": 217, "symmetry": "Au (∥ b)", "relative_intensity": 0, "raman_active": false, "kinetic_energy": "As 65%, Se 35%", "motion": "stretches As–Se"}, {"frequency_cm-1": 220, "symmetry": "Bu (⊥ b)", "relative_intensity": 0, "raman_active": false, "kinetic_energy": "As 59%, Se 41%", "motion": "stretches As–Se"}, {"frequency_cm-1": 220, "symmetry": "Bg", "relative_intensity": null, "raman_active": true, "kinetic_energy": "As 64%, Se 36%", "motion": "stretches As–Se"}, {"frequency_cm-1": 226, "symmetry": "Bg", "relative_intensity": null, "raman_active": true, "kinetic_energy": "As 63%, Se 37%", "motion": "stretches As–Se"}, {"frequency_cm-1": 226, "symmetry": "Au (∥ b)", "relative_intensity": 0, "raman_active": false, "kinetic_energy": "As 61%, Se 39%", "motion": "stretches As–Se"}, {"frequency_cm-1": 230, "symmetry": "Bu (⊥ b)", "relative_intensity": 0, "raman_active": false, "kinetic_energy": "As 57%, Se 43%", "motion": "stretches As–Se"}, {"frequency_cm-1": 232, "symmetry": "Ag", "relative_intensity": null, "raman_active": true, "kinetic_energy": "As 55%, Se 45%", "motion": "stretches As–Se"}, {"frequency_cm-1": 236, "symmetry": "Bu (⊥ b)", "relative_intensity": 15, "raman_active": false, "kinetic_energy": "As 63%, Se 37%", "motion": "stretches As–Se"}, {"frequency_cm-1": 239, "symmetry": "Ag", "relative_intensity": null, "raman_active": true, "kinetic_energy": "As 68%, Se 32%", "motion": "stretches As–Se"}, {"frequency_cm-1": 242, "symmetry": "Au (∥ b)", "relative_intensity": 4, "raman_active": false, "kinetic_energy": "As 54%, Se 46%", "motion": "stretches As–Se"}, {"frequency_cm-1": 248, "symmetry": "Bg", "relative_intensity": null, "raman_active": true, "kinetic_energy": "As 56%, Se 44%", "motion": "stretches As–Se"}, {"frequency_cm-1": 254, "symmetry": "Bu (⊥ b)", "relative_intensity": 4, "raman_active": false, "kinetic_energy": "As 55%, Se 45%", "motion": "stretches As–Se"}, {"frequency_cm-1": 264, "symmetry": "Ag", "relative_intensity": null, "raman_active": true, "kinetic_energy": "As 60%, Se 40%", "motion": "stretches As–Se"}]}}, "ground_state": {"method": "r²SCAN+rVV10", "program": "dft", "energy_above_hull_meV_per_atom": 29, "magnetic_order": "none"}, "notes_on_the_results": {"notes": ["The mode at 38i cm⁻¹ would give the strongest line if its frequency were real. The second strongest line, at 96 cm⁻¹, is 85% as strong as the strongest, so a small error could make them change places. No line or strength counts as a value, since the structure is unstable.", "The Born charges, as means over directions and each element's atoms, are 4.84 for As and −3.22 for Se. A line's dipole needn't follow from the mean Born charges, since their principal values run from 0.49 to 8.18 for As and from −6.02 to −0.20 for Se.", "An imaginary frequency means that in r²SCAN+rVV10 the crystal would distort along that vibration. Moving the atoms along the vibration at 99i cm⁻¹ would lower the space group to P2_1.", "The remaining notes are on the crystal's structure and ground state.", "The crystal lies 29 meV per atom above another structure of this formula, a measured one (COD 9011471) in space group P2_1/c.", "At its size, the gap in r²SCAN+rVV10 is typically 20 to 40% too narrow, by our tests, and can be under half the real one."]}, "run_times": {"this_property": ["r²SCAN+rVV10 finite-difference Γ-point phonons with their ground state (40 atoms, 40 k-points): 82 min on 16 vCPUs (Intel Xeon).", "r²SCAN DFPT permittivity and Born charges with their ground state (40 atoms, 40 k-points, further k-points of its own for the field's response): 17 min on 16 vCPUs (Intel Xeon).", "Together these used 26 vCPU-hours."]}}